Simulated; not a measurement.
{"formula": "Sn4SeS5", "space_group": "C2/m", "property": "Bader charges", "method": {"name": "r²SCAN+rVV10, with Bader's analysis of the density", "program": "our DFT code", "known_error": "In our tests on over 100 crystals, our DFT code's and VASP's mean charges of an element differed by 0.01 e in the median, and by about 0.3 e at most, in perchlorates, where our DFT code's match a calculation with all the electrons."}, "notes": ["Sites are numbered by element in the order of the structure's list, and are given only where an element's atoms differ by 0.05 e or more.", "A Bader charge is not an oxidation state: in a salt it's usually smaller, and in an alloy it also counts how the atoms share the space.", "Our own script averages the atoms' charges, and gives any maximum of the density on a bond between two like atoms of a non-metal or metalloid to those atoms.", "Electrons between the atoms, as in an electride, count as an atom's unless the density has a maximum there.", "The values leave out spin–orbit coupling."], "structure": {"cell": {"a": 16.766, "b": 3.754, "c": 8.344, "beta": 101.52}, "sites": [["Sn", "4i", 0.1722, 0, 0.0886], ["Sn", "4i", 0.4932, 0, 0.7251], ["Se", "2a", 0, 0, 0], ["S", "2c", 0, 0, 0.5], ["S", "4i", 0.3272, 0, 0.1384], ["S", "4i", 0.3336, 0, 0.701]], "relaxed_in": "r²SCAN+rVV10", "starting_structure": "a calculated one from the Alexandria database"}, "values": {"mean_charges_e": {"Sn": 1.31, "Se": -0.85, "S": -0.88}, "charges_of_unlike_sites_e": {"Sn1": 1.5, "Sn2": 1.12, "S1": -0.95, "S2": -0.89, "S3": -0.84}, "mean_basin_volumes_Å3": {"Sn": 18.3, "Se": 26.2, "S": 30.9}}, "ground_state": {"method": "r²SCAN+rVV10", "program": "our DFT code", "energy_above_hull_meV_per_atom": 104, "magnetic_order": "none"}, "run_times": {"this_property": ["Our DFT code, r²SCAN+rVV10 single point with Bader charges (10 atoms, 400 k-points): 18 s on 16 vCPUs (AMD EPYC)."]}}